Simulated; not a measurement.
{"formula": "Bi2Pt2O7", "space_group": "Fd-3m", "property": "surface energy and band edges", "of": {"face": "(1 1 1)", "terminations": ["3 O, with O at 0.26 Å beneath it as cut", "3 O, with BiPt3 at 0.49 Å beneath it as cut"]}, "method": {"name": "r²SCAN on a slab, with HSE06 for the band edges that are marked so", "program": "dft", "known_error": "In our tests on ten faces, ionisation energies were on average 0.4 eV off in HSE06 and 0.8 in r²SCAN, and up to 1.1 and 1.7 too low (MgO), and seven faces' affinities 0.3 and 0.4 eV off on average, and up to 0.9 and 1.2; the surface energy is untested."}, "notes": ["The band edges given are the crystal's own.", "The surface stress is rough: in our test on one face of a metal, it went from 0.8 to 1.9 N/m with the mesh and the thickness.", "The cut breaks 8.5 Bi–O (2.26 to 2.54 Å) and 6.4 Pt–O (2.03 Å) bonds per nm², for the two new faces together.", "The slab's two sides differ, so its energy and stress are their means, and any pair of numbers is in the order of the terminations.", "The slab is bare and stoichiometric. A learned potential (PET-OMat) chose its cut and starting positions, from which r²SCAN relaxed it, with its middle held. A reconstruction may have been missed.", "The remaining notes are on the crystal's structure and ground state.", "The ground state's two gaps alone don't show whether spin–orbit coupling has inverted the bands.", "With spin–orbit coupling a gap in r²SCAN is usually too narrow, unless the bands are inverted, so it needn't be nearer the real one than the gap without."], "caution": "Some of these results are doubtful; see the notes after them.", "values": {"mean_surface_energy_J_per_m2": 1.12, "ionisation_energy_eV": [5.88, 4.85], "electron_affinity_eV": [4.86, 3.82], "ionisation_energy_hse06_eV": [6.74, 5.18], "electron_affinity_hse06_eV": [4.65, 3.09], "work_function_eV": [5.94, 4.91], "mean_tensile_surface_stress_averaged_over_directions_N_per_m": 3.4, "outer_atoms_move_out_from_slab_middle_A": [{"O": -0.19}, {"O": -0.01}]}, "structure": {"origin_choice": 2, "cell": {"a": 10.423}, "sites": [["Bi", "16c", 0, 0, 0], ["Pt", "16d", 0.5, 0.5, 0.5], ["O", "8a", 0.125, 0.125, 0.125], ["O", "48f", 0.4183, 0.125, 0.125]], "relaxed_in": "r²SCAN", "starting_structure": "a calculated one from the Materials Project", "slab": {"atoms": 66, "thickness_A": 18.1, "surface_cell": {"a": 7.37, "b": 7.37, "gamma": 120.0}}}, "ground_state": {"method": "r²SCAN", "program": "dft", "energy_above_hull_meV_per_atom": 11, "magnetic_order": "none"}, "notes_on_the_results": {"notes": ["The slab has no gap, because its faces have states of their own or charge passes between them. Moments or a larger reconstruction could open a gap and lower the energy.", "HSE06 was run on a mesh that is coarse for a slab with no gap, so its band edges are less sure.", "The values leave out spin–orbit coupling, which takes the crystal's gap from 1.03 to 0.78 eV, and can move both band edges. If it inverts the bands, the real face may have states that cross the gap.", "The remaining notes are on the crystal's structure and ground state.", "In our tests on compounds of Rh, Ir, Pd, Pt or Au with oxygen or a halogen, so narrow a gap in r²SCAN was typically 45 to 65% narrower than HSE06's, which may itself be too wide."]}, "run_times": {"this_property": ["The learned potential PET-OMat, first guess at the structure, which DFT may not use (22 atoms): 8 s on 4 vCPUs (Intel Xeon).", "The learned potential PET-OMat, screening and relaxations of candidate slabs, 4 runs: from 1.7 min (at most 128 atoms, 1 face) to 4.7 min (at most 128 atoms, 7 faces) on 16 vCPUs, summing to 14 min.", "r²SCAN single point, 10 runs (cell with vacuum): from 22 s (66 atoms, 9 k-points) to 6.4 min (110 atoms, 48 k-points) on 16 vCPUs (Intel Xeon), summing to 17 min.", "r²SCAN single point, 4 runs: from 18 s (22 atoms, 36 k-points) to 85 s (44 atoms, 9 k-points, cell with vacuum) on 4 vCPUs (Intel Xeon), summing to 2.9 min.", "r²SCAN single point, 2 runs (22 atoms): 26 s (704 k-points) and 31 s (864 k-points) on 16 vCPUs (AMD EPYC).", "r²SCAN single point (66 atoms, 48 k-points, cell with vacuum): 6 s on one H100 GPU.", "r²SCAN single point (22 atoms, 112 k-points): 15 s on 4 vCPUs (AMD EPYC 9R45).", "r²SCAN relaxation in a fixed cell, 2 runs (66 atoms, cell with vacuum): 26 s (6 k-points, 6 steps) and 51 s (20 k-points, 5 steps) on 16 vCPUs (AMD EPYC).", "r²SCAN relaxation in a fixed cell, 6 runs (cell with vacuum): from 26 s (44 atoms, 9 k-points, 6 steps) to 3.8 min (110 atoms, 20 k-points, 6 steps) on 16 vCPUs (Intel Xeon), summing to 8.4 min.", "HSE06 single point (22 atoms, 4×4×4 k-mesh): 20 s on 16 vCPUs (AMD EPYC).", "r²SCAN single point with band energies, 2 runs (22 atoms, bands at 1 k-point): 11 s (3×3×3 k-mesh) and 13 s (4×4×4 k-mesh) on 4 vCPUs (Intel Xeon).", "r²SCAN single point with band energies (66 atoms, 16 k-points, bands at 16 k-points, cell with vacuum): 1.9 min on 16 vCPUs (Intel Xeon).", "HSE06 single point, 3 runs (cell with vacuum): from 2.3 min (44 atoms, 9 k-points) to 7.8 min (66 atoms, 6 k-points) on 16 vCPUs (Intel Xeon), summing to 13 min.", "Together these used 15 vCPU-hours and 6 s of an H100.", "These runs were for 3 cuts of its faces together."]}}